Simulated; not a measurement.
{"title": "Ga(C₂H₅)₃(g) → Ga(C₂H₅)₂* + C₂H₅*, at the two atoms of one dimer (bare As and bare As) on AlAs(001)-c(4×4)β", "sort": "dissociative adsorption", "process": "epitaxy on AlAs from the vapour, or its doping, pretreatment or contamination", "equation": "Ga(C₂H₅)₃(g) → Ga(C₂H₅)₂* + C₂H₅*", "surface": "AlAs(001)-c(4×4)β: blocks of three As dimers on a whole layer of As. It is clean. The site is the two atoms of one dimer (As and As), which are bare. That dimer is the middle one of its block. In the equation, * marks a group on the surface.", "molecules": ["triethylgallium"], "series": [{"series": "dissociative adsorption, as the crystal changes (reaction: Ga(C₂H₅)₃(g) → Ga(C₂H₅)₂* + C₂H₅*; face: (001)-c(4×4)β; cover of the other sites: none; at the two atoms of one dimer (bare As and bare As))", "what_changes": "the crystal", "here": "AlAs"}, {"series": "dissociative adsorption, as the reaction changes (crystal: AlAs; face: (001)-c(4×4)β; cover of the other sites: none; at the two atoms of one dimer (bare As and bare As))", "what_changes": "the reaction", "here": "Ga(C₂H₅)₃(g) → Ga(C₂H₅)₂* + C₂H₅*"}, {"series": "dissociative adsorption, as the face changes (reaction: Ga(C₂H₅)₃(g) → Ga(C₂H₅)₂* + C₂H₅*; crystal: AlAs; cover of the other sites: none)", "what_changes": "the face", "here": "(001)-c(4×4)β, at the two atoms of one dimer (bare As and bare As)"}], "method": {"slab": "The slab has 8 atomic layers, and was built at the bulk's r²SCAN+rVV10 lattice constants. Its lowest two layers are held, as is the underside's ending of H on three dangling bonds in four. The top's reconstruction and cover were chosen, and weren't tested against others. For this record DFT relaxed all but the 28 held atoms of the slab's 74 (Al₂₄As₃₈H₁₂), in a periodic cell of 11.33 by 11.33 Å at 90° (1.28 nm²) that is 27.5 Å high.", "dft": "Plane-wave PAW DFT in our DFT code, with a cutoff of 510 eV (around which the plane waves fade out), a 2×2 mesh of k-points shifted from Γ by 0.5 and 0.5 of a step, Gaussian smearing of 0.02 eV and a dipole correction. Each gas is one molecule in a box, at the same cutoff. Structures were converged on r²SCAN+rVV10's own forces, to 0.03 eV/Å unless a doubt says otherwise, by our optimiser, in which a learned potential only chooses the next point. Each energy is then a single point with a search for lower electronic states, magnetic ones included. The values in HSE06-D3(BJ), rev-vdW-DF2 and RPBE are such single points on r²SCAN+rVV10's structures, and not those methods' own minima or saddles. RPBE has no dispersion term, so can put a state that dispersion binds, as it does a large adsorbed molecule, far too high.", "search": "Paths were searched with the potential PET-MAD (PET-MAD-S 1.6, learned from r²SCAN without spin), with D3(BJ) added. From 2 choices of reacting atoms it relaxed 132 poses with the bonds half made, tried to climb from 18 of them to saddles, and drove the bonds from 10 other starts, and found 17 paths, repeats included. 5 of the lowest paths were then tried in DFT. The record gives one that runs downhill from the gas if there is one, and otherwise the lowest, preferring those without side reactions. Each saddle has a negative curvature in DFT, and was followed down on both sides. A lower path, or another reaction altogether, may exist. Any barrier between the gas and the path's start wasn't searched for in DFT.", "zero_point_terms": "They are harmonic, from the vibrations of 20 atoms at and around the reacting bonds, with all the others held. Each is for r²SCAN+rVV10's own states, and needn't suit a method whose value is between others. None is given for a value whose free molecule isn't wholly among those atoms.", "warnings": "The optimiser's points go through the program's interface for dynamics, which can warn of a trajectory's energy whenever the search jumps to an unrelated structure. A real change of electronic state at a given structure shows against its single point, and is then listed as a doubt."}, "known_errors": ["This sort of step missed our check against measurements. Against 3 measured activation energies of hydrides' and HCl's sticking on Si(001) and Ge(001), with zero-point terms added and the lowest of our mechanisms for each, r²SCAN+rVV10 was off by 0.33 eV on average (98% of their mean size), and too low in each. On the same structures the error was 0.26 eV (77%) in HSE06-D3(BJ), 0.21 eV (62%) in rev-vdW-DF2, 0.19 eV (57%) in RPBE. An apparent activation energy of sticking is only a rough measure of the saddle's energy from the gas.", "In 94 random steps of this kind, a second search with two to four times the tries found a path more than 0.1 eV lower, or one with no barrier, in 6, where barriers averaged 1.0 eV. Six slower ones hadn't ended, and neither search can find a mechanism that wasn't among its routes.", "On our structures, mostly of non-metals, VASP's single points repeated 133 of r²SCAN+rVV10's barriers to 0.008 eV on average (1% of their mean size), and 159 reaction energies to 0.012 eV (1%). A finer k-mesh moved such values by under 0.01 eV on average (under 1%), and by 0.17 eV at most.", "Energies are electronic ones, extrapolated to no smearing, with no zero-point, thermal or entropy terms and no spin–orbit coupling. They hold for this slab and coverage, and the slab's size wasn't varied for this case."], "doubts": ["Some of these results are doubtful; see the notes after them."], "reacting_bonds": {"site_and_mechanism": "Ga(C₂H₅)₂ goes to a surface As atom and C₂H₅ to the other", "bonds_to_form": ["Ga75–As6", "C76–As4"], "bonds_to_break": ["Ga75–C76"], "bonds_free_to_break_or_stay": ["As4–As6"]}, "outcome": "One saddle was found on the path.", "values": [{"quantity": "barrier", "definition": "The energy of the saddle less that of the adsorbed complex. The path itself starts 0.08 eV above the latter, and no barrier between those two was calculated.", "eV": {"r²SCAN+rVV10": 1.25, "HSE06-D3(BJ)": 1.29, "rev-vdW-DF2": 1.21, "RPBE": 1.22}, "agreement": "The slab's 3 methods with dispersion span 0.08 eV, or 6% of r²SCAN+rVV10's value.", "zero_point_term_to_add_eV": {"r²SCAN+rVV10": -0.02}}, {"quantity": "saddle's energy from the gas", "definition": "The energy of the saddle less that of the reactants apart. It's negative where the saddle lies below the gas's level.", "eV": {"r²SCAN+rVV10": 0.43, "HSE06-D3(BJ)": 0.27, "rev-vdW-DF2": 0.47, "RPBE": 1.6}, "agreement": "The slab's 3 methods with dispersion agree on the sign, and span 0.20 eV, or 47% of r²SCAN+rVV10's value. RPBE, without dispersion, has the same sign as r²SCAN+rVV10."}, {"quantity": "reverse barrier", "definition": "The energy of the saddle less that of the path's end.", "eV": {"r²SCAN+rVV10": 0.61, "HSE06-D3(BJ)": 0.7, "rev-vdW-DF2": 0.56, "RPBE": 0.48}, "agreement": "The slab's 3 methods with dispersion span 0.14 eV, or 23% of r²SCAN+rVV10's value.", "zero_point_term_to_add_eV": {"r²SCAN+rVV10": -0.05}}, {"quantity": "largest rise", "definition": "Each method's own largest rise from one state to a later one, between the reactants and the products, among the states that it calculated. In r²SCAN+rVV10 it's from the adsorbed complex to the saddle.", "eV": {"r²SCAN+rVV10": 1.25, "HSE06-D3(BJ)": 1.29, "rev-vdW-DF2": 1.21, "RPBE": 1.6}, "agreement": "The slab's 3 methods with dispersion span 0.08 eV, or 6% of r²SCAN+rVV10's value.", "zero_point_term_to_add_eV": {"r²SCAN+rVV10": -0.02}}, {"quantity": "adsorption energy", "definition": "The energy of the adsorbed complex less that of the reactants apart. It's negative where the gas binds, before it reacts. Only places near the reacting sites were searched.", "eV": {"r²SCAN+rVV10": -0.82, "HSE06-D3(BJ)": -1.02, "rev-vdW-DF2": -0.74, "RPBE": 0.38}, "agreement": "The slab's 3 methods with dispersion agree on the sign, and span 0.28 eV, or 34% of r²SCAN+rVV10's value. RPBE, without dispersion, has the opposite sign to r²SCAN+rVV10."}, {"quantity": "reaction energy", "definition": "The energy of the path's end less that of the reactants apart. It's negative where the step releases energy. The product is the minimum in which this path ends, and may not be the lowest.", "eV": {"r²SCAN+rVV10": -0.18, "HSE06-D3(BJ)": -0.43, "rev-vdW-DF2": -0.09, "RPBE": 1.12}, "agreement": "The slab's 3 methods with dispersion agree on the sign, and span 0.34 eV, or 189% of r²SCAN+rVV10's value. RPBE, without dispersion, has the opposite sign to r²SCAN+rVV10."}, {"quantity": "reaction energy to the lowest product found", "definition": "The same equation's energy, to the lowest product of a separate search over sites and conformers, which a learned potential proposed and DFT relaxed. No path to that product was calculated. This case's series take this value. Its route or site, before it relaxed: Ga(C₂H₅)₂ goes to a surface As atom and C₂H₅ to the other. In it As4 is bonded to As10, As11 and Ga75; As6 is bonded to C76, As12 and As14; Ga75 is bonded to C90, C83, As4 and As7; C76 is bonded to H82, H81, C77 and As6.", "eV": {"r²SCAN+rVV10": -1.67, "HSE06-D3(BJ)": -1.97, "rev-vdW-DF2": -1.42, "RPBE": 0.07}, "agreement": "The slab's 3 methods with dispersion agree on the sign, and span 0.55 eV, or 33% of r²SCAN+rVV10's value. RPBE, without dispersion, has the opposite sign to r²SCAN+rVV10."}], "rate_constants": {"about": "log₁₀ of rates in s⁻¹ over one saddle at one site, by harmonic transition-state theory. Each takes its method's energies, and r²SCAN+rVV10's quantum vibrations of the atoms that the zero-point terms cover, with those under 50 cm⁻¹ raised to that. The spread is that of the methods with dispersion. It isn't the whole error, since tunnelling, other paths, anharmonic motion and the other atoms' entropy are left out. None is given where a barrier is too low for the theory, or from a molecule that the method binds by under 3kT. They haven't been checked against measurements, and aren't rates of growth or etching.", "tables": [{"of": "From the adsorbed complex over the saddle. The molecule can desorb instead, so this doesn't rank gases by how readily they react.", "rates": [{"celsius": 400, "log10_per_second": {"r²SCAN+rVV10": 3.2, "HSE06-D3(BJ)": 2.9, "rev-vdW-DF2": 3.5, "RPBE": null}, "spread_in_decades": 0.6}, {"celsius": 550, "log10_per_second": {"r²SCAN+rVV10": 4.9, "HSE06-D3(BJ)": 4.7, "rev-vdW-DF2": 5.1, "RPBE": null}, "spread_in_decades": 0.4}, {"celsius": 700, "log10_per_second": {"r²SCAN+rVV10": 6.0, "HSE06-D3(BJ)": 5.9, "rev-vdW-DF2": 6.3, "RPBE": null}, "spread_in_decades": 0.4}]}, {"of": "Backwards from the path's end over the saddle.", "rates": [{"celsius": 400, "log10_per_second": {"r²SCAN+rVV10": 8.4, "HSE06-D3(BJ)": 7.7, "rev-vdW-DF2": 8.8, "RPBE": 9.4}, "spread_in_decades": 1.1}, {"celsius": 550, "log10_per_second": {"r²SCAN+rVV10": 9.2, "HSE06-D3(BJ)": 8.7, "rev-vdW-DF2": 9.5, "RPBE": 10.0}, "spread_in_decades": 0.8}, {"celsius": 700, "log10_per_second": {"r²SCAN+rVV10": 9.8, "HSE06-D3(BJ)": 9.3, "rev-vdW-DF2": 10.0, "RPBE": 10.4}, "spread_in_decades": 0.7}]}]}, "states": {"about": "All of these are r²SCAN+rVV10's, unless a key names another method. An atom's number is its place in the cell, and a bonded neighbour is any atom within about 1.3 times the sum of the covalent radii, which at a saddle can be a mere contact. Energies count from the surface before the step, with any arriving gas far away. An imaginary wavenumber is from DFT's curvature along a direction that the optimiser's model gave, so its size is a lower limit. Bader's charges are left out where their basins were doubtful, and on a slab with covalent bonds between like atoms, where their signs can mislead. Löwdin's are on another scale, and are too positive by the electrons that their orbitals miss, as their mean shows. A slab's gap and edges are those of the whole thin slab at its k-points, surface states and underside included, so they aren't the material's own. Those points omit Γ, so they can overstate even the slab's gap, and serve only to compare states. Where a molecule has no bound empty level, its LUMO is a state of its box. The dipole is the whole cell's, and is positive where its positive end is on top.", "in_order": [{"state": "the surface before the step", "is": "a minimum", "lengths_Å": {"As4–As6": 2.57}, "bonded_neighbours_Å": {"As4": "As10 2.50, As11 2.50, As6 2.57", "As6": "As14 2.50, As12 2.50, As4 2.57"}, "loewdin_charges_e": {"As4": 0.09, "As6": 0.09, "mean of all atoms": 0.03}, "gap_eV": {"r²SCAN+rVV10": 1.21, "HSE06-D3(BJ)": 1.66}, "band_edges_from_the_vacuum_eV": {"r²SCAN+rVV10": {"highest_filled": -5.33, "lowest_empty": -4.13}, "HSE06-D3(BJ)": {"highest_filled": -5.56, "lowest_empty": -3.9}}, "dipole_e_Å": -0.38}, {"state": "the arriving gas", "is": "a molecule of GaC₆H₁₅", "lengths_Å": {"Ga75–C76": 1.97}, "bonded_neighbours_Å": {"Ga75": "C83 1.97, C76 1.97, C90 1.97", "C76": "H81 1.09, H82 1.10, C77 1.53, Ga75 1.97"}, "loewdin_charges_e": {"Ga75": 0.89, "C76": -0.57, "mean of all atoms": 0.03}, "homo_lumo_gap_eV": {"r²SCAN+rVV10": 4.66, "HSE06-D3(BJ)": 5.38}}, {"state": "the adsorbed complex", "is": "a minimum off the path, the lowest that was found with the gas whole, which may lie at another site", "energy_eV": -0.82, "lengths_Å": {"Ga75–C76": 1.99, "Ga75–As6": 2.74, "H88–As8": 2.99}, "bonded_neighbours_Å": {"As6": "As12 2.49, As14 2.50, As4 2.57, Ga75 2.74", "As8": "Al17 2.45, Al16 2.45, As2 2.46", "Ga75": "C90 1.99, C83 1.99, C76 1.99, As6 2.74", "C76": "H82 1.10, H81 1.10, C77 1.53, Ga75 1.99", "H88": "C83 1.10"}, "loewdin_charges_e": {"As6": 0.18, "As8": -0.21, "Ga75": 0.65, "C76": -0.55, "H88": 0.17, "mean of all atoms": 0.03}, "gap_eV": {"r²SCAN+rVV10": 1.17, "HSE06-D3(BJ)": 1.63}, "dipole_e_Å": -0.44}, {"state": "the path's start", "is": "a minimum", "energy_eV": -0.74, "lengths_Å": {"Ga75–As6": 2.76, "C76–As4": 3.64, "Ga75–C76": 2.0, "As4–As6": 2.56}}, {"state": "the saddle", "is": "a saddle", "energy_eV": 0.43, "lengths_Å": {"Ga75–As6": 2.5, "C76–As4": 2.32, "Ga75–C76": 2.43, "As4–As6": 2.5}, "angles_deg": {"C76–Ga75–As6": 89, "As4–As6–Ga75": 79, "Ga75–C76–As4": 84, "As6–As4–C76": 92}, "imaginary_wavenumber_per_cm": 201, "bonded_neighbours_Å": {"As4": "C76 2.32, As6 2.50, As11 2.56, As10 2.91", "As6": "As14 2.47, As12 2.50, As4 2.50, Ga75 2.50", "Ga75": "C83 1.96, C90 1.97, C76 2.43, As6 2.50", "C76": "H82 1.09, H81 1.11, C77 1.52, As4 2.32, Ga75 2.43"}, "loewdin_charges_e": {"As4": 0.28, "As6": 0.14, "Ga75": 0.65, "C76": -0.47, "mean of all atoms": 0.03}, "gap_eV": {"r²SCAN+rVV10": 1.01, "HSE06-D3(BJ)": 1.46}, "dipole_e_Å": 0.24}, {"state": "the path's end", "is": "a minimum", "energy_eV": -0.18, "lengths_Å": {"Ga75–As6": 2.5, "C76–As4": 2.01, "Ga75–C76": 3.82, "As4–As6": 2.52}, "bonded_neighbours_Å": {"As4": "C76 2.01, As6 2.52, As11 2.54", "As6": "As14 2.46, As12 2.52, As4 2.52, Ga75 2.50", "Ga75": "C83 1.95, C90 1.96, As6 2.50", "C76": "H82 1.09, H81 1.10, C77 1.52, As4 2.01"}, "loewdin_charges_e": {"As4": 0.32, "As6": 0.13, "Ga75": 0.71, "C76": -0.42, "mean of all atoms": 0.03}, "gap_eV": {"r²SCAN+rVV10": 0.94, "HSE06-D3(BJ)": 1.4}, "dipole_e_Å": 0.43, "other_bonds_since_the_reactants": "As4–As10 parted"}]}, "structures": {"about": "Positions in Å of the reacting groups and the atoms that hold them, with the vacuum along +z. The slab is periodic in its plane, so two bonded atoms may be printed a cell apart. The minima and saddles are r²SCAN+rVV10's.", "the path's start": "As4 6.20 6.18 16.72; As6 8.01 7.99 16.68; As10 7.19 4.40 15.28; As11 4.40 7.19 15.30; As12 9.85 7.05 15.29; As14 7.05 9.85 15.31; Ga75 8.06 8.53 19.39; C76 6.07 8.41 19.58; C77 5.60 7.23 20.42; H78 4.51 7.19 20.50; H79 5.93 6.28 20.00; H80 5.99 7.28 21.44; H81 5.73 9.36 20.01; H82 5.59 8.38 18.59; C83 8.89 10.32 19.22; C84 10.28 10.35 18.57; H85 10.68 11.36 18.49; H86 11.00 9.75 19.13; H87 10.25 9.95 17.55; H88 8.20 10.97 18.68; H89 8.95 10.73 20.24; C90 9.07 6.92 19.98; C91 10.58 7.09 20.14; H92 11.07 6.18 20.51; H93 11.07 7.34 19.19; H94 10.82 7.90 20.84; H95 8.63 6.63 20.93; H96 8.85 6.08 19.30", "the saddle": "As4 6.24 6.56 17.14; As6 8.08 8.15 16.56; As10 7.10 4.41 15.39; As11 4.41 7.27 15.49; As12 9.86 7.01 15.23; As14 7.02 9.97 15.26; Ga75 8.01 8.38 19.05; C76 5.66 7.82 19.00; C77 5.24 6.70 19.95; H78 4.65 7.09 20.78; H79 4.62 5.96 19.43; H80 6.09 6.16 20.36; H81 6.02 8.69 19.57; H82 4.79 8.26 18.51; C83 8.19 10.28 19.53; C84 9.53 10.84 19.04; H85 9.62 11.91 19.27; H86 10.38 10.33 19.49; H87 9.63 10.76 17.95; H88 7.35 10.84 19.09; H89 8.10 10.36 20.61; C90 8.82 6.80 19.89; C91 10.30 7.07 20.17; H92 10.78 6.20 20.63; H93 10.86 7.29 19.25; H94 10.44 7.92 20.85; H95 8.29 6.61 20.82; H96 8.69 5.92 19.26", "the path's end": "As4 6.21 6.79 17.32; As6 8.09 8.29 16.55; As10 7.08 4.34 15.44; As11 4.42 7.33 15.59; As12 9.82 7.01 15.24; As14 7.01 10.04 15.20; Ga75 9.27 9.34 18.48; C76 5.72 7.98 18.87; C77 4.62 7.29 19.66; H78 4.41 7.84 20.59; H79 3.70 7.24 19.09; H80 4.91 6.27 19.94; H81 6.66 8.01 19.44; H82 5.46 9.00 18.60; C83 8.82 11.21 18.79; C84 9.98 12.00 19.41; H85 9.68 13.02 19.63; H86 10.33 11.54 20.34; H87 10.83 12.06 18.72; H88 8.48 11.67 17.86; H89 7.95 11.20 19.46; C90 10.40 8.07 19.46; C91 11.87 8.15 19.06; H92 12.47 7.45 19.65; H93 12.01 7.89 18.01; H94 12.29 9.15 19.20; H95 10.28 8.31 20.53; H96 10.01 7.06 19.31"}, "notes_on_the_results": {"doubts": ["By the path's end, As4–As10 parted too. The equation doesn't show that, and the energies include it."]}, "run_times": ["relaxations with the learned potential PET-MAD and D3(BJ) (74 atoms): 19 s on 8 vCPUs (AMD EPYC).", "search for the step's paths with the learned potential PET-MAD and D3(BJ) (96 atoms): 3,324 s on 16 vCPUs (AMD EPYC).", "r²SCAN+rVV10 relaxation in our DFT code, with the learned potential PET-MAD choosing the steps, 7 runs (74 to 96 atoms): 74 to 214 s each on 16 vCPUs (AMD EPYC, Intel Xeon).", "r²SCAN+rVV10 single point in our DFT code, with a search for lower electronic states, 10 runs (74 to 96 atoms): 115 to 333 s each on 16 vCPUs (AMD EPYC, AMD EPYC 9755, Intel Xeon, Intel Xeon 6975P-C).", "r²SCAN+rVV10 relaxation of a molecule in our DFT code, with the learned potential PET-MAD choosing the steps (22 atoms): 70 s on 8 vCPUs (AMD EPYC).", "r²SCAN+rVV10 single point of a molecule in our DFT code, with a search for lower electronic states (22 atoms): 33 s on 8 vCPUs (AMD EPYC).", "r²SCAN+rVV10 search for saddles and their ends in our DFT code, with the learned potential PET-MAD choosing the steps (96 atoms): 2,783 s on 16 vCPUs (AMD EPYC).", "rev-vdW-DF2 single point of a molecule in our DFT code, with a search for lower electronic states (22 atoms): 21 s on 8 vCPUs (AMD EPYC).", "RPBE single point of a molecule in our DFT code, with a search for lower electronic states (22 atoms): 14 s on 8 vCPUs (AMD EPYC).", "HSE06-D3(BJ) single point of a molecule in our DFT code, with a search for lower electronic states (22 atoms): 16 s on one H200.", "rev-vdW-DF2 single point in our DFT code, with a search for lower electronic states, 2 runs (74 to 96 atoms): 103 to 186 s each on 16 vCPUs (AMD EPYC, Intel Xeon).", "RPBE single point in our DFT code, with a search for lower electronic states, 2 runs (74 to 96 atoms): 48 to 103 s each on 16 vCPUs (AMD EPYC).", "HSE06-D3(BJ) single point in our DFT code, with a search for lower electronic states, 2 runs (74 to 96 atoms): 23 to 25 s each on one H100.", "rev-vdW-DF2 single points on 3 structures in our DFT code, with a search for lower electronic states (96 atoms): 1,302 s on 16 vCPUs (Intel Xeon).", "RPBE single points on 3 structures in our DFT code, with a search for lower electronic states (96 atoms): 900 s on 16 vCPUs (Intel Xeon).", "HSE06-D3(BJ) single points on 3 structures in our DFT code, with a search for lower electronic states (96 atoms): 72 s on one H100.", "r²SCAN+rVV10 force constants by finite differences in our DFT code, 4 runs (74 to 96 atoms): 426 to 3,444 s each on 16 vCPUs (AMD EPYC, Intel Xeon).", "r²SCAN+rVV10 force constants by finite differences in our DFT code (22 atoms): 732 s on 8 vCPUs (AMD EPYC).", "search for the lowest product with the learned potential PET-MAD and D3(BJ) (96 atoms): 458 s on 16 vCPUs (AMD EPYC).", "ωB97M-V single point in our DFT code, with a search for lower electronic states (96 atoms): 68 s on one H100."]}